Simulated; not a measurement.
{"formula": "Hf4GeSi", "space_group": "I422", "property": "plasma frequency and Fermi velocity", "method": {"name": "r²SCAN", "program": "The DFT code and BoltzTraP2 26.3.1", "known_error": "In our tests on 28 metals, its plasma frequencies missed the measured ones by 13% in the median and were mostly too high, most of all in the magnets Fe and FeSn, at 1.7 and 2.6 times the measured."}, "notes": ["BoltzTraP2 interpolated the bands from 2948 irreducible k-points. The sums over the Fermi surface are at 300 K, without spin–orbit coupling. The plasma frequency is Drude's, unscreened. All electrons are taken to have one mean free path λ, which isn't calculated. Correlations that make electrons heavier are left out."], "values": {"plasma_frequency_eV": 3.65, "rms_fermi_velocity_1e5_m_per_s": 4.89, "resistivity_times_mean_free_path_1e-16_ohm_m2": 20.0, "lowest_plasma_frequency_eV": 2.84, "highest_plasma_frequency_eV": 4.88, "resistivity_times_mean_free_path_along_best_axis_1e-16_ohm_m2": 11.7, "resistivity_times_mean_free_path_along_worst_axis_1e-16_ohm_m2": 30.9}, "structure": {"cell": {"a": 6.584, "c": 5.221}, "sites": [["Hf", "8j", 0.3442, 0.8442, 0.25], ["Ge", "2a", 0, 0, 0], ["Si", "2b", 0, 0, 0.5]], "relaxed_in": "r²SCAN", "starting_structure": "a calculated one from the Open Quantum Materials Database"}, "ground_state": {"method": "r²SCAN", "program": "dft", "energy_above_hull_meV_per_atom": 3, "magnetic_order": "none"}, "notes_on_the_results": {"notes": ["The plasma frequency is 2.84 eV in the ab plane and 4.88 along c, with a root mean square of 3.65. On their own k-mesh, these sums have 0.40 states per eV and atom at the Fermi level.", "The resistivity times λ is 30.9 × 10⁻¹⁶ Ω m² in the ab plane and 11.7 along c, with a harmonic mean of 20.0."]}, "run_times": {"this_property": ["r²SCAN single point with band energies, 2 runs (6 atoms, 360 k-points): 17 s (bands at 75 k-points) and 24 s (bands at 196 k-points) on 4 vCPUs (AMD EPYC).", "r²SCAN single point with band energies, 8 runs (6 atoms, 360 k-points): from 10 s (bands at 320 k-points) to 36 s (bands at 1,474 k-points) on 16 vCPUs (AMD EPYC), summing to 2.8 min.", "BoltzTraP2, band interpolation and Boltzmann transport, 5 runs (6 atoms, 5 bands): from 5 s (75 irreducible k-points) to 64 s (2,948 irreducible k-points) on 4 vCPUs (AMD EPYC), summing to 95 s.", "Together these used 54 vCPU-minutes."]}}